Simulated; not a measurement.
{"formula": "CuZn4", "space_group": "I4/m", "property": "relaxed structure and formation energy", "method": {"name": "r²SCAN", "program": "dft", "known_error": "On alloys and other crystals with few anions or none in our tests, it missed measured formation enthalpies by 0.05 eV per atom and volumes by 1.5% on average. Its competing phases and elements may have used any of our builds. Put on one zero, their energies agreed within 0.13 meV per atom in nine of ten, but about one magnetic run in fifty ended in another state."}, "notes": ["A learned potential took the relaxation's first steps, and DFT finished it. No distortion of lower symmetry was looked for, except any that an order of spins or orbitals brings, so the crystal may be unstable against one.", "The hull is built from a list of measured and predicted phases of these elements, in the same method. Most of those were relaxed by a learned potential and then loosely by DFT, which in a few left the potential's cell as it was.", "In our tests the cohesive energies of 22 transition metals missed by 0.4 eV per atom on average, and a compound carries its elements' errors in proportion.", "The states at the Fermi level are averaged over about 0.1 eV.", "The formation energy is relative to fcc Cu and hcp Zn.", "Our list of phases has no other structure of this formula, so none was compared."], "values": {"formation_energy_eV_per_atom": -0.026, "energy_above_hull_meV_per_atom": 46, "cohesive_energy_eV_per_atom": 1.98, "band_gap_eV": 0.0, "states_at_fermi_level_per_eV_per_atom": 0.26, "unenhanced_sommerfeld_coefficient_mJ_per_K2_per_mol_of_atoms": 0.62, "density_g_per_cm3": 8.12, "volume_Å3_per_atom": 13.29, "magnetic_order": "none", "dimensions_of_bonding": 3, "is_polar": false, "nearest_neighbours_Å": {"Zn–Zn": 2.64, "Cu–Zn": 2.65}, "neighbours": {"Cu": "12 Zn (8 at 2.65 and 4 at 2.66 Å) [cuboctahedron]", "Zn": "9 Zn (4 at 2.64, 4 at 2.68 and 1 at 2.69 Å) and 3 Cu (2 at 2.65 and 1 at 2.66 Å) [cuboctahedron]"}, "shortest_distances_of_other_pairs_Å": {"Cu–Cu": 3.76}, "lowest_mixture_of_other_formulas": [{"formula": "CuZn7", "space_group": "P-6m2", "share_of_atoms": 0.629, "formation_energy_eV_per_atom": -0.048, "structure_is_from": "Alexandria"}, {"formula": "Cu17Zn35", "space_group": "P1", "share_of_atoms": 0.371, "formation_energy_eV_per_atom": -0.115, "structure_is_from": "the Materials Project"}], "energy_above_that_mixture_meV_per_atom": 46}, "structure": {"cell": {"a": 5.943, "c": 3.763}, "sites": [["Cu", "2a", 0, 0, 0], ["Zn", "8h", 0.2028, 0.3988, 0]], "relaxed_in": "r²SCAN", "before_relaxation": {"source": "a calculated one from the Alexandria database", "space_group": "I4/m", "cell": {"a": 6.033, "c": 3.889}, "sites": [["Cu", "2a", 0, 0, 0], ["Zn", "8h", 0.2024, 0.3974, 0]]}}, "notes_on_the_results": {"notes": ["The relaxed crystal is itself among the listed phases, one from Alexandria.", "No lower state came from starting with parallel spins."]}, "run_times": {"relaxation_and_ground_state": ["The learned potential PET-MAD, first guess at the structure, which DFT may not use (5 atoms): 13 s on 4 vCPUs (AMD EPYC).", "r²SCAN single point, 5 runs (5 atoms): from 4 s (160 k-points, spin-polarised) to 9 s (1,296 k-points) on 4 vCPUs (AMD EPYC), summing to 36 s.", "r²SCAN relaxation (5 atoms, 640 k-points, 5 steps): 10 s on 4 vCPUs (AMD EPYC).", "r²SCAN single point with band energies (5 atoms, 768 k-points, bands at 414 k-points): 13 s on 4 vCPUs (AMD EPYC).", "Together these used 4.8 vCPU-minutes."]}}